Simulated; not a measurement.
{"formula": "La2Ru3Ge5", "space_group": "Ibam", "property": "optical response and colour of a metal", "method": {"name": "r²SCAN", "program": "dft", "known_error": "In our tests on 21 metals, its reflectance near 633 nm missed the measured one by 4 percentage points in the median, but by 19 to 28 in copper, TiN and AuAl₂, and in an earlier test by 38 in VN."}, "notes": ["The spectrum is that of independent particles, without local fields or spin–orbit coupling. The free electrons' damping isn't calculated, but taken as 0.1 eV. The transitions between bands are smeared by 0.1 eV, and their lifetimes, which would smooth peaks and dips, are left out.", "A reflectance is a flat surface's at normal incidence, and the colour is that of its mirror reflection in daylight. They and ε are means over polarisations. The film is free-standing and has that mean ε, and the sunlight is AM1.5G. The sphere is far smaller than the wavelength, and a value for a range is a mean over photon energy.", "r²SCAN misplaces the f levels of La, so the transitions from or to them are unreliable.", "The lowest plasmon is taken as the first energy at which ε₁ rises through zero with an ε₂ under 2, or under 5 if that zero is sharp. The strongest peak of energy loss can lie far higher. Over 8 eV ε₁ often grazes zero, so the plasmon can be many eV wide, and another zero could have counted. Its energy hasn't been tested against measurement."], "caution": "The crystal's structure or ground state is in some doubt; see the notes after the results.", "values": {"unscreened_plasma_energy_of_free_electrons_eV": 1.58, "least_unscreened_plasma_energy_over_polarisations_eV": 1.07, "polarisation_of_plasmon_and_onset": "along c", "lowest_plasmon_eV": 16.07, "interband_onset_eV": null, "reflectance_percent": {"450 nm": 42, "550 nm": 45, "633 nm": 47, "650 nm": 48}, "permittivity_at_633_nm": {"ε1": 6.8, "ε2": 18}, "interband_ε2": {"0.5 eV": 44, "0.75 eV": 35, "1 eV": 27, "1.25 eV": 25, "1.5 eV": 19, "2 eV": 17, "3 eV": 15, "5 eV": 12}, "colour_CIELAB": {"L*": 73, "a*": 1, "b*": 3, "C*": 3}, "sunlight_absorbed_by_an_opaque_piece_percent": 50, "daylight_through_a_10_nm_film_percent": 27, "width_of_hyperbolic_range_eV": 0.0, "absorption_of_a_small_sphere_in_water_um2_per_um3": {"400 to 700 nm": 12, "700 to 1350 nm": 5.1}, "mean_interband_ε2_from_800_to_2500_nm": 29}, "structure": {"cell": {"a": 10.03, "b": 12.557, "c": 5.929}, "sites": [["La", "8j", 0.2308, 0.3643, 0], ["Ru", "4a", 0, 0, 0.25], ["Ru", "8j", 0.0946, 0.6451, 0], ["Ge", "4b", 0.5, 0, 0.25], ["Ge", "8g", 0, 0.2117, 0.25], ["Ge", "8j", 0.1669, 0.0925, 0]], "relaxed_in": "r²SCAN", "starting_structure": "a calculated one from the Materials Project"}, "ground_state": {"method": "r²SCAN", "program": "dft", "energy_above_hull_meV_per_atom": 14, "magnetic_order": "none"}, "notes_on_the_results": {"notes": ["The free electrons' plasma energy is 1.58 eV (1.6 along a, 1.1 along b and 2.0 along c). The plasmon is given for light polarised along c, where the crystal conducts best. That polarisation's ε₁ first rises through zero at 0.53 eV, but with an ε₂ of 42 that is too damped to count as a plasmon. The lowest zero that is sharp, or has little loss, is the plasmon at 16.07 eV.", "For light polarised along c, the ε₂ of the transitions between bands is already over 1 at 0.3 eV, the lowest energy that is looked at, so no onset is given. A clear window, in which it stays under 1 just above the plasmon, is looked for only where the plasmon lies under 5 eV.", "At 633 nm, depending on the polarisation, it reflects 48% along a, 49% along b and 45% along c, a contrast of 4 points.", "The absorption of a small sphere of it in water has no strong, clear peak between 0.5 and 5 eV, but rises to 40 μm² per μm³ by 5 eV. The sphere's plasmon needs ε₁ near −3.5 and a small ε₂.", "From 5.02 eV to 5.52 eV, ε₁ is negative for one polarisation and positive for another, and that is the widest of several such stretches. But to count as hyperbolic it has to be larger in size than ε₂ in both, and no such range is 0.05 eV wide. Within that stretch it comes nearest at 5.30 eV, where ε is 0.86 + 12i along a, −0.82 + 11i along b and 0.15 + 11i along c.", "The remaining notes are on the crystal's structure and ground state.", "Learned potentials relaxed some other structures of this formula and put them higher, and DFT didn't calculate them, so one may still be lower."]}, "run_times": {"this_property": ["r²SCAN single point with independent-particle optics (20 atoms, 192 k-points, 187 empty bands): 85 min on 16 vCPUs (AMD EPYC)."]}}